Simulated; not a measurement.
{"formula": "CaInGaO4", "space_group": "Cmcm", "property": "electric field gradients and quadrupole couplings", "method": {"name": "r²SCAN", "program": "dft", "known_error": "In our tests on 74 crystals, 83 quadrupole couplings of various elements lay typically 10% from the measured ones, and within 25% four times in five, though small ones can be far off."}, "notes": ["The gradients are for atoms at rest. Vzz is the tensor's principal value of largest size. A coupling is the size of eQVzz/h, for the isotope's tabulated quadrupole moment Q (Stone, IAEA, INDC(NDS)-0833, 2021). A site's number counts its element's sites in the structure's order.", "Spin–orbit coupling is left out, which can move the gradients at and beside In. In our tests it moved some heavy elements' by next to nothing, and Bi's in Bi₂Se₃ by over half.", "The remaining notes are on the crystal's structure and ground state.", "The gap of an oxide of Zn, Cd, In or tetravalent Sn in r²SCAN is often half the real one."], "caution": "Some of these results are doubtful; see the notes after them.", "structure": {"cell": {"a": 6.112, "b": 9.582, "c": 6.583}, "sites": [["Ca", "4a", 0, 0, 0], ["In", "4c", 0, 0.3445, 0.25], ["Ga", "4c", 0, 0.6466, 0.25], ["O", "8f", 0, 0.2428, 0.5227], ["O", "8g", 0.2262, 0.513, 0.25]], "relaxed_in": "r²SCAN", "starting_structure": "a calculated one from the Alexandria database"}, "values": {"sites": {"Ca": {"Vzz_1e21_V_per_m2": 1.41, "asymmetry": 0.57, "isotope": "43Ca", "quadrupole_coupling_size_MHz": 1.39, "highest_NQR_line_MHz": 0.288}, "In": {"Vzz_1e21_V_per_m2": 13.8, "asymmetry": 0.62, "isotope": "115In", "quadrupole_coupling_size_MHz": 258, "highest_NQR_line_MHz": 41.6}, "Ga": {"Vzz_1e21_V_per_m2": 4.73, "asymmetry": 0.16, "Vzz_axis": "along a", "isotope": "69Ga", "quadrupole_coupling_size_MHz": 19.6, "highest_NQR_line_MHz": 9.82}, "O1": {"Vzz_1e21_V_per_m2": 8.82, "asymmetry": 0.85, "isotope": "17O", "quadrupole_coupling_size_MHz": 5.46, "highest_NQR_line_MHz": 1.48}, "O2": {"Vzz_1e21_V_per_m2": -6.29, "asymmetry": 0.65, "isotope": "17O", "quadrupole_coupling_size_MHz": 3.89, "highest_NQR_line_MHz": 1.09}}}, "ground_state": {"method": "r²SCAN", "program": "dft", "energy_above_hull_meV_per_atom": 95, "magnetic_order": "none"}, "notes_on_the_results": {"notes": ["By Löwdin's projections, Ga's p orbital along the axis of Vzz holds 0.43 electrons, and the two across it 0.44 each on average. These counts move charge from anions to cations, so they compare only between sites with like neighbours, and to about 0.03 electron. In our tests an imbalance of under 0.2 electron followed the gradient poorly.", "Where the asymmetry is near 1, Vzz's sign and axis say little."]}, "run_times": {"this_property": ["r²SCAN single point with electric field gradients (14 atoms, 192 k-points): 14 s on 4 vCPUs (AMD EPYC).", "r²SCAN single point (14 atoms, 192 k-points): 20 s on 4 vCPUs (AMD EPYC).", "Together these used 2.3 vCPU-minutes."]}}